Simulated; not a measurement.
{"formula": "Ba3AlP3", "space_group": "Cmce", "property": "refractive index and optical absorption", "method": {"name": "r²SCAN+rVV10 by independent particles, moved to HSE06's gap, without excitons, local fields, phonons or spin–orbit coupling", "program": "dft", "known_error": "In our tests on 54 crystals with direct gaps over 1.2 eV, it missed the refractive index measured below the gap by 3% on average, while Abbe numbers were about a quarter too high, and absorption near the edge was often only half the measured."}, "notes": ["The onsets share the error of HSE06's gap. In our tests on 150 semiconductors to which it gave 1 to 4 eV, HSE06 missed the measured gap by 0.3 eV on average, and was up to about 1 eV too narrow in ionic ones."], "caution": "Some of these results are doubtful; see the notes after them.", "values": {"refractive_index_at_long_wavelengths": 2.79, "electronic_permittivity": 7.81, "refractive_index_at_589_nm": 3.3, "refractive_index_at_589_nm_by_polarisation": {"along a": 3.52, "along b": 3.26, "along c": 3.13}, "birefringence_at_long_wavelengths": 0.109, "birefringence_at_589_nm": 0.381, "abbe_number": null, "onset_of_direct_absorption_at_1_per_μm_eV": 1.46, "onset_above_band_gap_eV": 0.14, "onset_of_direct_absorption_at_10_per_μm_eV": 2.12, "direct_absorption_at_589_nm_per_μm": 9.4, "efficiency_of_an_ideal_solar_cell_0.5_μm_thick_by_direct_absorption_percent": 27.6}, "structure": {"cell": {"a": 19.324, "b": 6.753, "c": 12.98}, "sites": [["Ba", "8f", 0, 0.1619, 0.1561], ["Ba", "16g", 0.1759, 0.1831, 0.8699], ["Al", "8d", 0.4183, 0, 0], ["P", "8f", 0, 0.2032, 0.4081], ["P", "16g", 0.155, 0.1849, 0.6172]], "relaxed_in": "r²SCAN+rVV10", "starting_structure": "a measured one from the Crystallography Open Database"}, "ground_state": {"method": "r²SCAN+rVV10", "program": "dft", "energy_above_hull_meV_per_atom": 0, "magnetic_order": "none"}, "notes_on_the_results": {"notes": ["Every transition is moved up by 0.41 eV, which makes the least direct gap 1.36 eV, as in HSE06. The band gap in HSE06 is 1.32 eV, and without phonons nothing is absorbed between the two.", "The transition across r²SCAN+rVV10's least direct gap, at Γ, is forbidden or nearly so: its Kane energy 2|p|²/m is under 0.01 eV. The first transition at that point whose mean Kane energy is 1 eV or more lies 1.02 eV higher.", "Some polarisation reaches 1 per μm at 1.43 eV, and at 1.69 eV all of them do, a spread of 0.26 eV. By axis, it is first reached at 1.69 eV along a, 1.59 eV along b and 1.43 eV along c.", "Up to 8 eV, the mean ε₂, smoothed, has a peak of 10 at 5.4 eV.", "Light of 589 nm lies above the direct gap, so the index there is the real part of a complex one, which we haven't tested and which can change fast with the wavelength. The mean index rises by 0.0141 from 656 to 486 nm, for an Abbe number of 163.2, which doesn't count, since the crystal absorbs at or near those wavelengths.", "Sunlight (AM1.5G) offers 35.4 mA/cm² above the band gap of 1.32 eV, of which a film 500 nm thick on a mirror, with no reflection at its front, absorbs 29.3. With only the radiative loss of a perfect absorber with that gap, a film's efficiency would be 27.6%.", "The remaining notes are on the crystal's structure and ground state.", "At its size, the gap in r²SCAN+rVV10 is typically 20 to 40% too narrow, by our tests, and can be under half the real one."]}, "run_times": {"this_property": ["HSE06 single point (28 atoms, 12 k-points): 19 s on 32 vCPUs (AMD EPYC).", "r²SCAN+rVV10 single point with independent-particle optics, 2 runs (28 atoms, 48 k-points): 24 s (1 k-point for the optics, 104 empty bands) and 10 min (208 empty bands) on 16 vCPUs (AMD EPYC).", "Together these used 3.0 vCPU-hours."]}}